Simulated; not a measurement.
{"material": "amorphous Zr₀.₈Ba₀.₂O₁.₈ on GaN", "family": "amorphous insulators on GaN and silicon carbide", "design": {"channel": "GaN", "host": "Zr", "guest": "Ba", "share": 0.2, "nitrogen": 0}, "what": "one periodic stack of amorphous Zr₀.₈Ba₀.₂O₁.₈ and GaN(0001), with two interfaces", "formula": "Ba7Ga120Zr28H18N120O72", "method": "Quenched from the melt with the learned potential PET-MAD, and partly relaxed in r²SCAN with the channel's inner planes held. The barriers use this stack's line-up, HSE06 edges for the channel, and dielectric-dependent PBE0 edges for the vibrating glass. The channel is two mirrored halves, whose backs are capped with hydrogen and face each other across a gap.", "check_against_measurements": {"summary": "Barriers for holes were compared with 18 photoemission values from three groups, mostly of simple oxides on GaN. A change of insulator within one group's values was 0.63 eV off, against 1.03 eV for predicting no change, but among the metal oxides alone it was hardly better than predicting no change. Barriers for electrons failed the same check (1.6 eV off, no better than no change), and oxynitrides, the interface's own dipole and the other properties are unchecked.", "properties": {"barrier for holes": {"bar": "missed, with an error in a change of 0.63 eV, where 0.5 was allowed and predicting no change gives 1.03", "least_change_taken_as_resolved": "0.65 eV"}}, "failed": {"barrier for electrons": "an error in a change of 1.63 eV, against a bar of 0.50 and 1.60 for predicting no change"}}, "known_limit": "Against 12 measured cases on GaN and SiC, ten of this method's conduction edges were within about 0.8 eV, as often high as low. MgO's was about 3 eV too low, and that of an oxide of Al and Ti 1.5 eV too high. So a change in the barrier for electrons between insulators was no better than predicting none.", "caveats": ["By our own rule, a cell is partly crystallised if its cations' strongest Bragg peak is over half a perfect crystal's. Glassy ones have 0.15 to 0.4 of it, and some lie between.", "The hybrid's gaps of these glasses can miss those of real films by about 2 eV either way. Silica's is 9.9 eV against a measured 8.9 (Afanas'ev and Stesmans, 2000), and MgO's barriers on GaN are 2.3 eV for holes and 0.1 for electrons, against a measured 1.2 and 2.8 (Supardan and colleagues, 2019)."], "against_photoemission": "This very pair wasn't compared. In the check's ZrO₂ on GaN, the insulator's conduction edge over the channel's valence edge is 0.32 eV below one group's measured value, and the barrier for holes is 0.75 eV above one group's measured value. This design may miss by another amount.", "quench_ps": 13.8, "partly_crystallised": false, "strongest_bragg_peak_of_the_cations": 0.307, "barriers_ev": {"electrons": 2.079, "holes": 0.741}, "r2scan_gap_at_one_k_point_ev": 2.297, "largest_force_left_ev_angstrom": 0.095, "structure_from_learned_potential": {"lattice_angstrom": [[9.567, 5.524, 0.0], [-9.567, 5.524, 0.0], [0.0, 0.0, 46.027]], "sites_fractional": [["Ga", 0.0041, 0.5045, 0.6098], ["Ga", 0.165, 0.835, 0.6111], ["Ga", 0.0039, 0.0071, 0.6098], ["Ga", 0.1668, 0.3354, 0.6101], ["Ga", 0.335, 0.6745, 0.6088], ["Ga", 0.3322, 0.1698, 0.6071], ["Ga", 0.4983, 0.5044, 0.6099], ["Ga", 0.6699, 0.8393, 0.6094], ["Ga", 0.5006, 0.006, 0.6087], ["Ga", 0.671, 0.3428, 0.6077], ["Ga", 0.8361, 0.6727, 0.6097], ["Ga", 0.8361, 0.1747, 0.6104], ["N", 0.1682, 0.6717, 0.5956], ["N", 0.3318, 0.0007, 0.5956], ["N", 0.1674, 0.1716, 0.5947], ["N", 0.3326, 0.5047, 0.5959], ["N", 0.5036, 0.8402, 0.5958], ["N", 0.501, 0.3394, 0.5954], ["N", 0.6669, 0.6704, 0.5961], ["N", 0.8353, 0.0062, 0.5962], ["N", 0.6684, 0.1721, 0.5957], ["N", 0.8381, 0.5078, 0.5953], ["N", 0.0012, 0.8394, 0.5959], ["N", 0.0023, 0.3365, 0.5956], ["Ga", 0.1666, 0.6673, 0.5534], ["Ga", 0.3325, 0.9991, 0.5531], ["Ga", 0.1661, 0.1673, 0.5528], ["Ga", 0.333, 0.5002, 0.5534], ["Ga", 0.5007, 0.8341, 0.5531], ["Ga", 0.5003, 0.3346, 0.5529], ["Ga", 0.6668, 0.667, 0.5535], ["Ga", 0.8339, 0.001, 0.5536], ["Ga", 0.6674, 0.1671, 0.5531], ["Ga", 0.8346, 0.5016, 0.5531], ["Ga", 0.0004, 0.8343, 0.5535], ["Ga", 0.0004, 0.3336, 0.5534], ["N", 0.0, 0.5, 0.5393], ["N", 0.1667, 0.8333, 0.5393], ["N", 0.0, 0.0, 0.5393], ["N", 0.1667, 0.3333, 0.5393], ["N", 0.3333, 0.6667, 0.5393], ["N", 0.3333, 0.1667, 0.5393], ["N", 0.5, 0.5, 0.5393], ["N", 0.6667, 0.8333, 0.5393], ["N", 0.5, 0.0, 0.5393], ["N", 0.6667, 0.3333, 0.5393], ["N", 0.8333, 0.6667, 0.5393], ["N", 0.8333, 0.1667, 0.5393], ["Ga", 0.0, 0.5, 0.4967], ["Ga", 0.1667, 0.8333, 0.4967], ["Ga", 0.0, 0.0, 0.4967], ["Ga", 0.1667, 0.3333, 0.4967], ["Ga", 0.3333, 0.6667, 0.4967], ["Ga", 0.3333, 0.1667, 0.4967], ["Ga", 0.5, 0.5, 0.4967], ["Ga", 0.6667, 0.8333, 0.4967], ["Ga", 0.5, 0.0, 0.4967], ["Ga", 0.6667, 0.3333, 0.4967], ["Ga", 0.8333, 0.6667, 0.4967], ["Ga", 0.8333, 0.1667, 0.4967], ["N", 0.1667, 0.6667, 0.4828], ["N", 0.3333, 1.0, 0.4828], ["N", 0.1667, 0.1667, 0.4828], ["N", 0.3333, 0.5, 0.4828], ["N", 0.5, 0.8333, 0.4828], ["N", 0.5, 0.3333, 0.4828], ["N", 0.6667, 0.6667, 0.4828], ["N", 0.8333, 1.0, 0.4828], ["N", 0.6667, 0.1667, 0.4828], ["N", 0.8333, 0.5, 0.4828], ["N", 0.0, 0.8333, 0.4828], ["N", 1.0, 0.3333, 0.4828], ["Ga", 0.1667, 0.6667, 0.4403], ["Ga", 0.3333, 1.0, 0.4403], ["Ga", 0.1667, 0.1667, 0.4403], ["Ga", 0.3333, 0.5, 0.4403], ["Ga", 0.5, 0.8333, 0.4403], ["Ga", 0.5, 0.3333, 0.4403], ["Ga", 0.6667, 0.6667, 0.4403], ["Ga", 0.8333, 1.0, 0.4403], ["Ga", 0.6667, 0.1667, 0.4403], ["Ga", 0.8333, 0.5, 0.4403], ["Ga", 0.0, 0.8333, 0.4403], ["Ga", 1.0, 0.3333, 0.4403], ["N", 0.0, 0.5, 0.4264], ["N", 0.1667, 0.8333, 0.4264], ["N", 0.0, 0.0, 0.4264], ["N", 0.1667, 0.3333, 0.4264], ["N", 0.3333, 0.6667, 0.4264], ["N", 0.3333, 0.1667, 0.4264], ["N", 0.5, 0.5, 0.4264], ["N", 0.6667, 0.8333, 0.4264], ["N", 0.5, 0.0, 0.4264], ["N", 0.6667, 0.3333, 0.4264], ["N", 0.8333, 0.6667, 0.4264], ["N", 0.8333, 0.1667, 0.4264], ["Ga", 0.0, 0.5, 0.3839], ["Ga", 0.1667, 0.8333, 0.3839], ["Ga", 0.0, 0.0, 0.3839], ["Ga", 0.1667, 0.3333, 0.3839], ["Ga", 0.3333, 0.6667, 0.3839], ["Ga", 0.3333, 0.1667, 0.3839], ["Ga", 0.5, 0.5, 0.3839], ["Ga", 0.6667, 0.8333, 0.3839], ["Ga", 0.5, 0.0, 0.3839], ["Ga", 0.6667, 0.3333, 0.3839], ["Ga", 0.8333, 0.6667, 0.3839], ["Ga", 0.8333, 0.1667, 0.3839], ["N", 0.1667, 0.6667, 0.37], ["N", 0.3333, 1.0, 0.37], ["N", 0.1667, 0.1667, 0.37], ["N", 0.3333, 0.5, 0.37], ["N", 0.5, 0.8333, 0.37], ["N", 0.5, 0.3333, 0.37], ["N", 0.6667, 0.6667, 0.37], ["N", 0.8333, 1.0, 0.37], ["N", 0.6667, 0.1667, 0.37], ["N", 0.8333, 0.5, 0.37], ["N", 0.0, 0.8333, 0.37], ["N", 1.0, 0.3333, 0.37], ["H", 0.3333, 1.0, 0.3478], ["H", 0.1667, 0.1667, 0.3478], ["H", 0.3333, 0.5, 0.3478], ["H", 0.5, 0.8333, 0.3478], ["H", 0.6667, 0.6667, 0.3478], ["H", 0.6667, 0.1667, 0.3478], ["H", 0.8333, 0.5, 0.3478], ["H", 0.0, 0.8333, 0.3478], ["H", 1.0, 0.3333, 0.3478], ["Ga", 0.0026, 0.492, 0.9989], ["Ga", 0.1657, 0.8274, 0.9982], ["Ga", 0.0019, 0.9937, 0.999], ["Ga", 0.1626, 0.3216, 0.9992], ["Ga", 0.3344, 0.664, 0.0093], ["Ga", 0.3263, 0.153, 0.9988], ["Ga", 0.5011, 0.5019, 0.9958], ["Ga", 0.6703, 0.8299, 0.0005], ["Ga", 0.4969, 0.9918, 0.9982], ["Ga", 0.6674, 0.3304, 0.0076], ["Ga", 0.8347, 0.6637, 0.0007], ["Ga", 0.8344, 0.1631, 0.9965], ["N", 0.1651, 0.6619, 0.0143], ["N", 0.333, 0.9909, 0.0137], ["N", 0.1674, 0.1606, 0.0145], ["N", 0.3313, 0.4934, 0.0131], ["N", 0.5028, 0.8301, 0.0151], ["N", 0.4971, 0.3293, 0.0116], ["N", 0.6656, 0.6607, 0.0139], ["N", 0.8364, 0.0001, 0.0132], ["N", 0.6664, 0.161, 0.0127], ["N", 0.8368, 0.4953, 0.0145], ["N", 0.002, 0.8291, 0.0142], ["N", 0.9977, 0.3258, 0.0135], ["Ga", 0.1643, 0.6668, 0.0572], ["Ga", 0.3331, 0.9985, 0.0558], ["Ga", 0.1663, 0.1652, 0.0562], ["Ga", 0.333, 0.4964, 0.0567], ["Ga", 0.5026, 0.8352, 0.0575], ["Ga", 0.4973, 0.3328, 0.0561], ["Ga", 0.6663, 0.6657, 0.056], ["Ga", 0.835, 0.001, 0.0556], ["Ga", 0.6674, 0.1638, 0.0565], ["Ga", 0.8356, 0.5014, 0.0572], ["Ga", 0.0008, 0.8339, 0.0562], ["Ga", 0.9993, 0.3318, 0.0557], ["N", 0.0, 0.5, 0.0703], ["N", 0.1667, 0.8333, 0.0703], ["N", 0.0, 0.0, 0.0703], ["N", 0.1667, 0.3333, 0.0703], ["N", 0.3333, 0.6667, 0.0703], ["N", 0.3333, 0.1667, 0.0703], ["N", 0.5, 0.5, 0.0703], ["N", 0.6667, 0.8333, 0.0703], ["N", 0.5, 0.0, 0.0703], ["N", 0.6667, 0.3333, 0.0703], ["N", 0.8333, 0.6667, 0.0703], ["N", 0.8333, 0.1667, 0.0703], ["Ga", 0.0, 0.5, 0.1129], ["Ga", 0.1667, 0.8333, 0.1129], ["Ga", 0.0, 0.0, 0.1129], ["Ga", 0.1667, 0.3333, 0.1129], ["Ga", 0.3333, 0.6667, 0.1129], ["Ga", 0.3333, 0.1667, 0.1129], ["Ga", 0.5, 0.5, 0.1129], ["Ga", 0.6667, 0.8333, 0.1129], ["Ga", 0.5, 0.0, 0.1129], ["Ga", 0.6667, 0.3333, 0.1129], ["Ga", 0.8333, 0.6667, 0.1129], ["Ga", 0.8333, 0.1667, 0.1129], ["N", 0.1667, 0.6667, 0.1268], ["N", 0.3333, 1.0, 0.1268], ["N", 0.1667, 0.1667, 0.1268], ["N", 0.3333, 0.5, 0.1268], ["N", 0.5, 0.8333, 0.1268], ["N", 0.5, 0.3333, 0.1268], ["N", 0.6667, 0.6667, 0.1268], ["N", 0.8333, 1.0, 0.1268], ["N", 0.6667, 0.1667, 0.1268], ["N", 0.8333, 0.5, 0.1268], ["N", 0.0, 0.8333, 0.1268], ["N", 1.0, 0.3333, 0.1268], ["Ga", 0.1667, 0.6667, 0.1693], ["Ga", 0.3333, 1.0, 0.1693], ["Ga", 0.1667, 0.1667, 0.1693], ["Ga", 0.3333, 0.5, 0.1693], ["Ga", 0.5, 0.8333, 0.1693], ["Ga", 0.5, 0.3333, 0.1693], ["Ga", 0.6667, 0.6667, 0.1693], ["Ga", 0.8333, 1.0, 0.1693], ["Ga", 0.6667, 0.1667, 0.1693], ["Ga", 0.8333, 0.5, 0.1693], ["Ga", 0.0, 0.8333, 0.1693], ["Ga", 1.0, 0.3333, 0.1693], ["N", 0.0, 0.5, 0.1832], ["N", 0.1667, 0.8333, 0.1832], ["N", 0.0, 0.0, 0.1832], ["N", 0.1667, 0.3333, 0.1832], ["N", 0.3333, 0.6667, 0.1832], ["N", 0.3333, 0.1667, 0.1832], ["N", 0.5, 0.5, 0.1832], ["N", 0.6667, 0.8333, 0.1832], ["N", 0.5, 0.0, 0.1832], ["N", 0.6667, 0.3333, 0.1832], ["N", 0.8333, 0.6667, 0.1832], ["N", 0.8333, 0.1667, 0.1832], ["Ga", 0.0, 0.5, 0.2257], ["Ga", 0.1667, 0.8333, 0.2257], ["Ga", 0.0, 0.0, 0.2257], ["Ga", 0.1667, 0.3333, 0.2257], ["Ga", 0.3333, 0.6667, 0.2257], ["Ga", 0.3333, 0.1667, 0.2257], ["Ga", 0.5, 0.5, 0.2257], ["Ga", 0.6667, 0.8333, 0.2257], ["Ga", 0.5, 0.0, 0.2257], ["Ga", 0.6667, 0.3333, 0.2257], ["Ga", 0.8333, 0.6667, 0.2257], ["Ga", 0.8333, 0.1667, 0.2257], ["N", 0.1667, 0.6667, 0.2396], ["N", 0.3333, 1.0, 0.2396], ["N", 0.1667, 0.1667, 0.2396], ["N", 0.3333, 0.5, 0.2396], ["N", 0.5, 0.8333, 0.2396], ["N", 0.5, 0.3333, 0.2396], ["N", 0.6667, 0.6667, 0.2396], ["N", 0.8333, 1.0, 0.2396], ["N", 0.6667, 0.1667, 0.2396], ["N", 0.8333, 0.5, 0.2396], ["N", 0.0, 0.8333, 0.2396], ["N", 1.0, 0.3333, 0.2396], ["H", 0.3333, 1.0, 0.2618], ["H", 0.1667, 0.1667, 0.2618], ["H", 0.3333, 0.5, 0.2618], ["H", 0.5, 0.8333, 0.2618], ["H", 0.6667, 0.6667, 0.2618], ["H", 0.6667, 0.1667, 0.2618], ["H", 0.8333, 0.5, 0.2618], ["H", 0.0, 0.8333, 0.2618], ["H", 1.0, 0.3333, 0.2618], ["O", 0.1014, 0.1196, 0.8128], ["Zr", 0.5122, 0.1919, 0.6703], ["O", 0.1241, 0.9773, 0.6981], ["Zr", 0.9825, 0.632, 0.9349], ["O", 0.4015, 0.218, 0.7019], ["O", 0.0343, 0.3085, 0.906], ["O", 0.793, 0.2142, 0.7923], ["Zr", 0.2014, 0.1628, 0.6794], ["O", 0.4941, 0.0144, 0.65], ["O", 0.7845, 0.4397, 0.9264], ["O", 0.1368, 0.8144, 0.6503], ["O", 0.9374, 0.5976, 0.7729], ["O", 0.2674, 0.707, 0.7666], ["O", 0.6785, 0.8526, 0.6505], ["Zr", 0.3104, 0.5195, 0.6733], ["O", 0.5126, 0.2673, 0.8785], ["O", 0.3127, 0.2622, 0.7617], ["O", 0.7887, 0.9778, 0.8183], ["Zr", 0.924, 0.6371, 0.8141], ["O", 0.6862, 0.9853, 0.6984], ["O", 0.0193, 0.9926, 0.9593], ["O", 0.3958, 0.2993, 0.8201], ["O", 0.6809, 0.8394, 0.9615], ["Ba", 0.2915, 0.4614, 0.8015], ["O", 0.8664, 0.0055, 0.7634], ["O", 0.3425, 0.0007, 0.7773], ["Ba", 0.9674, 0.9798, 0.8606], ["O", 0.8317, 0.1632, 0.9551], ["O", 0.7923, 0.7434, 0.7552], ["Zr", 0.1766, 0.9683, 0.9297], ["O", 0.8284, 0.6832, 0.65], ["O", 0.0518, 0.5515, 0.9018], ["O", 0.0115, 0.1295, 0.7069], ["O", 0.1484, 0.2998, 0.9601], ["O", 0.0767, 0.3132, 0.7675], ["O", 0.8291, 0.9963, 0.9105], ["O", 0.8356, 0.3125, 0.8745], ["Zr", 0.0998, 0.3406, 0.7257], ["Ba", 0.6613, 0.1168, 0.7431], ["O", 0.4095, 0.8647, 0.7127], ["O", 0.2773, 0.5459, 0.8635], ["Zr", 0.5497, 0.399, 0.8476], ["O", 0.3125, 0.1131, 0.9602], ["Ba", 0.7157, 0.6924, 0.9226], ["O", 0.823, 0.7442, 0.8189], ["O", 0.6608, 0.2364, 0.6978], ["O", 0.632, 0.5434, 0.7083], ["Zr", 0.5038, 0.0694, 0.8786], ["Zr", 0.4617, 0.3841, 0.733], ["O", 0.571, 0.8299, 0.7643], ["Zr", 0.9593, 0.9318, 0.7352], ["Zr", 0.6638, 0.6677, 0.6752], ["O", 0.0054, 0.7963, 0.9102], ["Zr", 0.0609, 0.4412, 0.8677], ["O", 0.5338, 0.7105, 0.8213], ["O", 0.0256, 0.4968, 0.9596], ["O", 0.5923, 0.1518, 0.8383], ["O", 0.3503, 0.6922, 0.6493], ["Zr", 0.1563, 0.8104, 0.7662], ["O", 0.5567, 0.5599, 0.8702], ["O", 0.1154, 0.8047, 0.8084], ["Ba", 0.4814, 0.922, 0.8076], ["O", 0.997, 0.4851, 0.6488], ["Zr", 0.4072, 0.7049, 0.7388], ["O", 0.6457, 0.1256, 0.9105], ["Zr", 0.9452, 0.1548, 0.797], ["O", 0.5116, 0.967, 0.9601], ["O", 0.9246, 0.3197, 0.7112], ["O", 0.0158, 0.0367, 0.6497], ["O", 0.6724, 0.3463, 0.648], ["O", 0.6344, 0.4016, 0.7525], ["Zr", 0.4766, 0.698, 0.8644], ["O", 0.0189, 0.7657, 0.7288], ["O", 0.9893, 0.5186, 0.8359], ["O", 0.134, 0.1032, 0.9068], ["O", 0.7284, 0.4471, 0.8262], ["O", 0.4897, 0.5065, 0.9568], ["Zr", 0.7925, 0.299, 0.8305], ["O", 0.4653, 0.8808, 0.8618], ["Zr", 0.8537, 0.0355, 0.6747], ["Zr", 0.5036, 0.8667, 0.6772], ["O", 0.3336, 0.1704, 0.6471], ["O", 0.4943, 0.6837, 0.6949], ["O", 0.8459, 0.8363, 0.695], ["O", 0.332, 0.0049, 0.902], ["O", 0.9894, 0.2813, 0.8346], ["Zr", 0.2656, 0.1253, 0.7914], ["O", 0.4186, 0.5328, 0.75], ["O", 0.8377, 0.1808, 0.651], ["O", 0.1521, 0.8002, 0.9583], ["O", 0.8467, 0.6486, 0.9623], ["O", 0.1071, 0.9765, 0.7639], ["Zr", 0.8454, 0.3052, 0.9181], ["O", 0.2745, 0.3491, 0.7031], ["O", 0.2161, 0.5425, 0.7094], ["O", 0.8802, 0.5588, 0.6973], ["Ba", 0.2637, 0.5323, 0.9333], ["Zr", 0.0039, 0.7762, 0.6812], ["Zr", 0.8502, 0.3801, 0.6777], ["O", 0.1891, 0.3389, 0.6504], ["Zr", 0.7187, 0.8134, 0.7924], ["O", 0.5295, 0.7683, 0.9074], ["Zr", 0.0107, 0.138, 0.9327], ["Zr", 0.6415, 0.9493, 0.9326], ["O", 0.4947, 0.5264, 0.6504], ["Zr", 0.8048, 0.5789, 0.7385], ["Ba", 0.5014, 0.305, 0.9317]]}, "structure_after_r2scan": {"lattice_angstrom": [[9.567, 5.524, 0.0], [-9.567, 5.524, 0.0], [0.0, 0.0, 46.027]], "sites_fractional": [["Ga", 0.0038, 0.5043, 0.6099], ["Ga", 0.1646, 0.8347, 0.6112], ["Ga", 0.0041, 0.0071, 0.6099], ["Ga", 0.1672, 0.3356, 0.6102], ["Ga", 0.3348, 0.6745, 0.6088], ["Ga", 0.3322, 0.1695, 0.6074], ["Ga", 0.4984, 0.5045, 0.61], ["Ga", 0.67, 0.8394, 0.6093], ["Ga", 0.5006, 0.0064, 0.6088], ["Ga", 0.6708, 0.3425, 0.6078], ["Ga", 0.836, 0.6726, 0.6099], ["Ga", 0.836, 0.1748, 0.6103], ["N", 0.1681, 0.6717, 0.5956], ["N", 0.3317, 0.0007, 0.5957], ["N", 0.1678, 0.1717, 0.5948], ["N", 0.333, 0.5051, 0.5959], ["N", 0.5037, 0.8406, 0.5958], ["N", 0.5009, 0.3393, 0.5955], ["N", 0.6671, 0.6705, 0.5961], ["N", 0.8358, 0.0065, 0.5962], ["N", 0.6684, 0.1723, 0.5956], ["N", 0.8379, 0.5078, 0.5954], ["N", 0.001, 0.8393, 0.5959], ["N", 0.0026, 0.3367, 0.5956], ["Ga", 0.1665, 0.6674, 0.5535], ["Ga", 0.3324, 0.9991, 0.5533], ["Ga", 0.1662, 0.1674, 0.5529], ["Ga", 0.333, 0.5003, 0.5535], ["Ga", 0.5006, 0.8342, 0.5532], ["Ga", 0.5002, 0.3346, 0.5531], ["Ga", 0.6669, 0.667, 0.5536], ["Ga", 0.834, 0.0012, 0.5536], ["Ga", 0.6673, 0.1672, 0.5532], ["Ga", 0.8347, 0.5017, 0.5532], ["Ga", 0.0004, 0.8342, 0.5536], ["Ga", 0.0006, 0.3337, 0.5535], ["N", 0.0, 0.5, 0.5393], ["N", 0.1667, 0.8333, 0.5393], ["N", 0.0, 0.0, 0.5393], ["N", 0.1667, 0.3333, 0.5393], ["N", 0.3333, 0.6667, 0.5393], ["N", 0.3333, 0.1667, 0.5393], ["N", 0.5, 0.5, 0.5393], ["N", 0.6667, 0.8333, 0.5393], ["N", 0.5, 0.0, 0.5393], ["N", 0.6667, 0.3333, 0.5393], ["N", 0.8333, 0.6667, 0.5393], ["N", 0.8333, 0.1667, 0.5393], ["Ga", 0.0, 0.5, 0.4967], ["Ga", 0.1667, 0.8333, 0.4967], ["Ga", 0.0, 0.0, 0.4967], ["Ga", 0.1667, 0.3333, 0.4967], ["Ga", 0.3333, 0.6667, 0.4967], ["Ga", 0.3333, 0.1667, 0.4967], ["Ga", 0.5, 0.5, 0.4967], ["Ga", 0.6667, 0.8333, 0.4967], ["Ga", 0.5, 0.0, 0.4967], ["Ga", 0.6667, 0.3333, 0.4967], ["Ga", 0.8333, 0.6667, 0.4967], ["Ga", 0.8333, 0.1667, 0.4967], ["N", 0.1667, 0.6667, 0.4828], ["N", 0.3333, 1.0, 0.4828], ["N", 0.1667, 0.1667, 0.4828], ["N", 0.3333, 0.5, 0.4828], ["N", 0.5, 0.8333, 0.4828], ["N", 0.5, 0.3333, 0.4828], ["N", 0.6667, 0.6667, 0.4828], ["N", 0.8333, 1.0, 0.4828], ["N", 0.6667, 0.1667, 0.4828], ["N", 0.8333, 0.5, 0.4828], ["N", 0.0, 0.8333, 0.4828], ["N", 1.0, 0.3333, 0.4828], ["Ga", 0.1667, 0.6667, 0.4403], ["Ga", 0.3333, 1.0, 0.4403], ["Ga", 0.1667, 0.1667, 0.4403], ["Ga", 0.3333, 0.5, 0.4403], ["Ga", 0.5, 0.8333, 0.4403], ["Ga", 0.5, 0.3333, 0.4403], ["Ga", 0.6667, 0.6667, 0.4403], ["Ga", 0.8333, 1.0, 0.4403], ["Ga", 0.6667, 0.1667, 0.4403], ["Ga", 0.8333, 0.5, 0.4403], ["Ga", 0.0, 0.8333, 0.4403], ["Ga", 1.0, 0.3333, 0.4403], ["N", 0.0, 0.5, 0.4264], ["N", 0.1667, 0.8333, 0.4264], ["N", 0.0, 0.0, 0.4264], ["N", 0.1667, 0.3333, 0.4264], ["N", 0.3333, 0.6667, 0.4264], ["N", 0.3333, 0.1667, 0.4264], ["N", 0.5, 0.5, 0.4264], ["N", 0.6667, 0.8333, 0.4264], ["N", 0.5, 0.0, 0.4264], ["N", 0.6667, 0.3333, 0.4264], ["N", 0.8333, 0.6667, 0.4264], ["N", 0.8333, 0.1667, 0.4264], ["Ga", 0.0, 0.5, 0.3839], ["Ga", 0.1667, 0.8333, 0.3839], ["Ga", 0.0, 0.0, 0.3839], ["Ga", 0.1667, 0.3333, 0.3839], ["Ga", 0.3333, 0.6667, 0.3839], ["Ga", 0.3333, 0.1667, 0.3839], ["Ga", 0.5, 0.5, 0.3839], ["Ga", 0.6667, 0.8333, 0.3839], ["Ga", 0.5, 0.0, 0.3839], ["Ga", 0.6667, 0.3333, 0.3839], ["Ga", 0.8333, 0.6667, 0.3839], ["Ga", 0.8333, 0.1667, 0.3839], ["N", 0.1667, 0.6667, 0.37], ["N", 0.3333, 1.0, 0.37], ["N", 0.1667, 0.1667, 0.37], ["N", 0.3333, 0.5, 0.37], ["N", 0.5, 0.8333, 0.37], ["N", 0.5, 0.3333, 0.37], ["N", 0.6667, 0.6667, 0.37], ["N", 0.8333, 1.0, 0.37], ["N", 0.6667, 0.1667, 0.37], ["N", 0.8333, 0.5, 0.37], ["N", 0.0, 0.8333, 0.37], ["N", 1.0, 0.3333, 0.37], ["H", 0.3333, 1.0, 0.3478], ["H", 0.1667, 0.1667, 0.3478], ["H", 0.3333, 0.5, 0.3478], ["H", 0.5, 0.8333, 0.3478], ["H", 0.6667, 0.6667, 0.3478], ["H", 0.6667, 0.1667, 0.3478], ["H", 0.8333, 0.5, 0.3478], ["H", 0.0, 0.8333, 0.3478], ["H", 1.0, 0.3333, 0.3478], ["Ga", 0.0034, 0.4932, 0.9993], ["Ga", 0.1651, 0.8282, 0.9984], ["Ga", 0.0011, 0.9943, 0.999], ["Ga", 0.1617, 0.3216, 0.9988], ["Ga", 0.3343, 0.665, 0.0088], ["Ga", 0.325, 0.1527, 0.9988], ["Ga", 0.5003, 0.5022, 0.9959], ["Ga", 0.6698, 0.8305, 0.0002], ["Ga", 0.4968, 0.9924, 0.9983], ["Ga", 0.6683, 0.3316, 0.0073], ["Ga", 0.8341, 0.6643, 0.0007], ["Ga", 0.8342, 0.1642, 0.9963], ["N", 0.1657, 0.6635, 0.0146], ["N", 0.3327, 0.9913, 0.0139], ["N", 0.1665, 0.1609, 0.0145], ["N", 0.3304, 0.4937, 0.0131], ["N", 0.5029, 0.8307, 0.0151], ["N", 0.4969, 0.3292, 0.0117], ["N", 0.6652, 0.6615, 0.0139], ["N", 0.8358, 0.0007, 0.0131], ["N", 0.6666, 0.1618, 0.0128], ["N", 0.8375, 0.4965, 0.0147], ["N", 0.0015, 0.8299, 0.0143], ["N", 0.9975, 0.326, 0.0136], ["Ga", 0.1646, 0.6671, 0.0571], ["Ga", 0.3329, 0.9985, 0.0558], ["Ga", 0.1661, 0.1653, 0.0561], ["Ga", 0.3327, 0.4965, 0.0564], ["Ga", 0.5026, 0.8352, 0.0573], ["Ga", 0.4972, 0.3328, 0.0558], ["Ga", 0.6663, 0.666, 0.0559], ["Ga", 0.8349, 0.0011, 0.0554], ["Ga", 0.6674, 0.164, 0.0562], ["Ga", 0.8356, 0.5015, 0.0571], ["Ga", 0.0007, 0.834, 0.0561], ["Ga", 0.9992, 0.3316, 0.0556], ["N", 0.0, 0.5, 0.0703], ["N", 0.1667, 0.8333, 0.0703], ["N", 0.0, 0.0, 0.0703], ["N", 0.1667, 0.3333, 0.0703], ["N", 0.3333, 0.6667, 0.0703], ["N", 0.3333, 0.1667, 0.0703], ["N", 0.5, 0.5, 0.0703], ["N", 0.6667, 0.8333, 0.0703], ["N", 0.5, 0.0, 0.0703], ["N", 0.6667, 0.3333, 0.0703], ["N", 0.8333, 0.6667, 0.0703], ["N", 0.8333, 0.1667, 0.0703], ["Ga", 0.0, 0.5, 0.1129], ["Ga", 0.1667, 0.8333, 0.1129], ["Ga", 0.0, 0.0, 0.1129], ["Ga", 0.1667, 0.3333, 0.1129], ["Ga", 0.3333, 0.6667, 0.1129], ["Ga", 0.3333, 0.1667, 0.1129], ["Ga", 0.5, 0.5, 0.1129], ["Ga", 0.6667, 0.8333, 0.1129], ["Ga", 0.5, 0.0, 0.1129], ["Ga", 0.6667, 0.3333, 0.1129], ["Ga", 0.8333, 0.6667, 0.1129], ["Ga", 0.8333, 0.1667, 0.1129], ["N", 0.1667, 0.6667, 0.1268], ["N", 0.3333, 1.0, 0.1268], ["N", 0.1667, 0.1667, 0.1268], ["N", 0.3333, 0.5, 0.1268], ["N", 0.5, 0.8333, 0.1268], ["N", 0.5, 0.3333, 0.1268], ["N", 0.6667, 0.6667, 0.1268], ["N", 0.8333, 1.0, 0.1268], ["N", 0.6667, 0.1667, 0.1268], ["N", 0.8333, 0.5, 0.1268], ["N", 0.0, 0.8333, 0.1268], ["N", 1.0, 0.3333, 0.1268], ["Ga", 0.1667, 0.6667, 0.1693], ["Ga", 0.3333, 1.0, 0.1693], ["Ga", 0.1667, 0.1667, 0.1693], ["Ga", 0.3333, 0.5, 0.1693], ["Ga", 0.5, 0.8333, 0.1693], ["Ga", 0.5, 0.3333, 0.1693], ["Ga", 0.6667, 0.6667, 0.1693], ["Ga", 0.8333, 1.0, 0.1693], ["Ga", 0.6667, 0.1667, 0.1693], ["Ga", 0.8333, 0.5, 0.1693], ["Ga", 0.0, 0.8333, 0.1693], ["Ga", 1.0, 0.3333, 0.1693], ["N", 0.0, 0.5, 0.1832], ["N", 0.1667, 0.8333, 0.1832], ["N", 0.0, 0.0, 0.1832], ["N", 0.1667, 0.3333, 0.1832], ["N", 0.3333, 0.6667, 0.1832], ["N", 0.3333, 0.1667, 0.1832], ["N", 0.5, 0.5, 0.1832], ["N", 0.6667, 0.8333, 0.1832], ["N", 0.5, 0.0, 0.1832], ["N", 0.6667, 0.3333, 0.1832], ["N", 0.8333, 0.6667, 0.1832], ["N", 0.8333, 0.1667, 0.1832], ["Ga", 0.0, 0.5, 0.2257], ["Ga", 0.1667, 0.8333, 0.2257], ["Ga", 0.0, 0.0, 0.2257], ["Ga", 0.1667, 0.3333, 0.2257], ["Ga", 0.3333, 0.6667, 0.2257], ["Ga", 0.3333, 0.1667, 0.2257], ["Ga", 0.5, 0.5, 0.2257], ["Ga", 0.6667, 0.8333, 0.2257], ["Ga", 0.5, 0.0, 0.2257], ["Ga", 0.6667, 0.3333, 0.2257], ["Ga", 0.8333, 0.6667, 0.2257], ["Ga", 0.8333, 0.1667, 0.2257], ["N", 0.1667, 0.6667, 0.2396], ["N", 0.3333, 1.0, 0.2396], ["N", 0.1667, 0.1667, 0.2396], ["N", 0.3333, 0.5, 0.2396], ["N", 0.5, 0.8333, 0.2396], ["N", 0.5, 0.3333, 0.2396], ["N", 0.6667, 0.6667, 0.2396], ["N", 0.8333, 1.0, 0.2396], ["N", 0.6667, 0.1667, 0.2396], ["N", 0.8333, 0.5, 0.2396], ["N", 0.0, 0.8333, 0.2396], ["N", 1.0, 0.3333, 0.2396], ["H", 0.3333, 1.0, 0.2618], ["H", 0.1667, 0.1667, 0.2618], ["H", 0.3333, 0.5, 0.2618], ["H", 0.5, 0.8333, 0.2618], ["H", 0.6667, 0.6667, 0.2618], ["H", 0.6667, 0.1667, 0.2618], ["H", 0.8333, 0.5, 0.2618], ["H", 0.0, 0.8333, 0.2618], ["H", 1.0, 0.3333, 0.2618], ["O", 0.0943, 0.1231, 0.8125], ["Zr", 0.5124, 0.1926, 0.6707], ["O", 0.1248, 0.9778, 0.6983], ["Zr", 0.9767, 0.6275, 0.9358], ["O", 0.4007, 0.2202, 0.7019], ["O", 0.0301, 0.303, 0.905], ["O", 0.7825, 0.2122, 0.7926], ["Zr", 0.2023, 0.1632, 0.6796], ["O", 0.4966, 0.0161, 0.6499], ["O", 0.7795, 0.4341, 0.9282], ["O", 0.1364, 0.8155, 0.6503], ["O", 0.9315, 0.6006, 0.7736], ["O", 0.2643, 0.7116, 0.7661], ["O", 0.6782, 0.8534, 0.6503], ["Zr", 0.3095, 0.5195, 0.6733], ["O", 0.5015, 0.2669, 0.8799], ["O", 0.3066, 0.2642, 0.7612], ["O", 0.7845, 0.9816, 0.8183], ["Zr", 0.9164, 0.64, 0.8147], ["O", 0.6878, 0.9852, 0.698], ["O", 0.0109, 0.9892, 0.9594], ["O", 0.3875, 0.3003, 0.8203], ["O", 0.6734, 0.8369, 0.9613], ["Ba", 0.2884, 0.4668, 0.8012], ["O", 0.8627, 0.0091, 0.7631], ["O", 0.3348, 0.0021, 0.7786], ["Ba", 0.9602, 0.9822, 0.8595], ["O", 0.8303, 0.1645, 0.9552], ["O", 0.7889, 0.7464, 0.7554], ["Zr", 0.1705, 0.9644, 0.9296], ["O", 0.8279, 0.684, 0.65], ["O", 0.0367, 0.5391, 0.9028], ["O", 0.0125, 0.1306, 0.7069], ["O", 0.1449, 0.2966, 0.9599], ["O", 0.0714, 0.3191, 0.7676], ["O", 0.8224, 0.994, 0.9107], ["O", 0.8271, 0.3093, 0.8743], ["Zr", 0.1, 0.3426, 0.7257], ["Ba", 0.6621, 0.1127, 0.7426], ["O", 0.4124, 0.8691, 0.712], ["O", 0.2709, 0.5499, 0.8637], ["Zr", 0.5401, 0.3964, 0.8482], ["O", 0.3056, 0.1107, 0.9605], ["Ba", 0.7099, 0.6899, 0.922], ["O", 0.8171, 0.7488, 0.8195], ["O", 0.6608, 0.2398, 0.6982], ["O", 0.6303, 0.546, 0.7084], ["Zr", 0.4991, 0.0723, 0.8787], ["Zr", 0.4586, 0.3866, 0.7331], ["O", 0.5667, 0.8328, 0.7642], ["Zr", 0.9566, 0.933, 0.7353], ["Zr", 0.6632, 0.6694, 0.6752], ["O", 0.0008, 0.7909, 0.9109], ["Zr", 0.0543, 0.44, 0.8672], ["O", 0.5288, 0.7144, 0.8211], ["O", 0.0301, 0.5007, 0.9604], ["O", 0.5847, 0.1597, 0.8387], ["O", 0.35, 0.6922, 0.6491], ["Zr", 0.1501, 0.8119, 0.7672], ["O", 0.5474, 0.559, 0.8702], ["O", 0.1088, 0.8052, 0.8097], ["Ba", 0.4834, 0.9314, 0.8076], ["O", 0.9978, 0.4873, 0.6489], ["Zr", 0.4036, 0.7083, 0.7385], ["O", 0.641, 0.1247, 0.9107], ["Zr", 0.9394, 0.1588, 0.7965], ["O", 0.5083, 0.97, 0.9601], ["O", 0.925, 0.3185, 0.7105], ["O", 0.0157, 0.0352, 0.6498], ["O", 0.6722, 0.3463, 0.648], ["O", 0.6304, 0.4069, 0.7531], ["Zr", 0.4713, 0.7004, 0.864], ["O", 0.0142, 0.7677, 0.7293], ["O", 0.9805, 0.5209, 0.8369], ["O", 0.1269, 0.0983, 0.9068], ["O", 0.7212, 0.4507, 0.8271], ["O", 0.4861, 0.5044, 0.957], ["Zr", 0.7862, 0.3035, 0.8303], ["O", 0.4658, 0.8861, 0.8619], ["Zr", 0.8558, 0.0385, 0.6746], ["Zr", 0.5045, 0.8667, 0.6765], ["O", 0.3338, 0.1696, 0.6472], ["O", 0.493, 0.6845, 0.6949], ["O", 0.8454, 0.8375, 0.6948], ["O", 0.3266, 0.0002, 0.9025], ["O", 0.9837, 0.2856, 0.834], ["Zr", 0.2599, 0.1289, 0.7915], ["O", 0.4138, 0.535, 0.7497], ["O", 0.8379, 0.1813, 0.6508], ["O", 0.1466, 0.7995, 0.9589], ["O", 0.8383, 0.6449, 0.9624], ["O", 0.1005, 0.9764, 0.7647], ["Zr", 0.8431, 0.3041, 0.9175], ["O", 0.2741, 0.3512, 0.703], ["O", 0.2151, 0.544, 0.7091], ["O", 0.8797, 0.5602, 0.6976], ["Ba", 0.2621, 0.5257, 0.9318], ["Zr", 0.0033, 0.7775, 0.6812], ["Zr", 0.8504, 0.3826, 0.6777], ["O", 0.1898, 0.3396, 0.6503], ["Zr", 0.7149, 0.8174, 0.7921], ["O", 0.523, 0.766, 0.9076], ["Zr", 0.005, 0.135, 0.9325], ["Zr", 0.6346, 0.9466, 0.9322], ["O", 0.4951, 0.5271, 0.6503], ["Zr", 0.8013, 0.5816, 0.7386], ["Ba", 0.5002, 0.3003, 0.9331]]}, "definitions": "The barrier for holes is the channel's valence edge less the insulator's, and that for electrons is the insulator's conduction edge less the channel's. By our own rule, the glass's valence edge passes over one filled level for every 20 anions, which in oxides usually puts it 0.2 to 0.7 eV under the highest, and with nitrogen can put it further. Its conduction edge passes over up to as many empty levels that are spread over fewer than ten atoms.", "run_times": ["r²SCAN and HSE06 on the channel's crystal (4 atoms): 11 s on 16 vCPUs (Intel Xeon).", "melt, quench and vibrations of the glass with PET-MAD, 6 runs (98 atoms): 1,676 to 2,927 s each on 4 vCPUs (AMD EPYC).", "r²SCAN relaxation of the glass in the DFT code, 6 runs (98 atoms): 143 to 767 s each on 16 vCPUs (AMD EPYC, Intel Xeon).", "levels of the glass in the DFT code, once with HSE06 and twice with dielectric-dependent PBE0, 6 runs (98 atoms): 213 to 556 s each on 16 vCPUs (AMD EPYC, Intel Xeon).", "melt and quench of the insulator on the channel with PET-MAD, 10 runs (275 atoms): 570 to 2,862 s each on 16 vCPUs (AMD EPYC, Intel Xeon).", "r²SCAN relaxation of the stack in the DFT code, 10 runs (365 atoms): 287 to 977 s each on 16 vCPUs (AMD EPYC, Intel Xeon)."]}